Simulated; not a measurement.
{"material": "amorphous SiO₂/largely crystalline HfO₂ with an oxide layer of 75% Dy and 25% Nb", "family": "dipole layers between amorphous silica and largely crystalline hafnia", "design": {"dopant": "Dy", "codopant": "Nb", "share": 25}, "added_cations_1e14_per_cm2": {"Dy": 5.44, "Nb": 1.81}, "method": "Learned potentials made this structure. NEP89 quenched the two films, and PET-MAD relaxed them, and then, with every mass set to 25 u, melted the middle of the stack at 5000 K, held it at 3200 K for 4.5 ps, cooled it to 1400 K in 9 ps and then to 100 K, and relaxed it. r²SCAN in our DFT code at 500 eV (PAW, Γ point, dipole correction) then relaxed it for up to 12 steps, towards 0.12 eV/Å. Atoms tagged 0 stayed where the potentials put them, and those tagged 2 moved as one body. The undoped stacks' and crystalline oxides' values were calculated beforehand in our DFT code, with the same PAW files. A threshold shift is the vacuum step of a blank, which is the same stack with a layer of HfO₂, less this stack's. The learned potential is poor for open 4f shells, so it melted Y in place of Dy, and only the DFT relaxation tells the two apart. There Dy is trivalent, with its 4f electrons held in the core, so their levels are left out of the gap.", "check_against_measurements": "This method missed its check: for six elements, differences between mean shifts were 0.32 V off, where 0.25 was allowed and predicting no change gives 0.44. That supports a large change's direction, and not its size. The other quantities are unchecked. Measured with Dy alone, in other stacks: about −0.25 V from a 1 nm cap, of which an unknown share reached the interface (Van Elshocht et al., Journal of Vacuum Science and Technology B 27, 209, 2009). No measured shift was compared for Nb.", "limits": "There is no silicon channel, gate metal or fixed charge, and the layer was put at the interface by hand. The potentials have no explicit long-range electrostatics. PET-MAD's energies favour large dipoles more than r²SCAN's do, so it probably exaggerates differences between layers. The slab's free faces can set its gap. The melt's height is fixed by an assumed volume for each oxide, which the added thickness mostly repeats.", "note": "This is one small glass. Its step scatters from glass to glass by 0.6 to 1.2 V, depending on the layer, so only the mean of many is a prediction. A state's shares are as our DFT code divides it among the atoms, and another division would give other shares.", "caution": "Some of these results are doubtful; see the notes after them.", "zero_of_the_shifts": "The blank only adds HfO₂ to HfO₂, which should shift nothing, yet its vacuum step lies 0.26 ± 0.05 V from that of the stack with no layer, for an unknown cause. So the zero of these shifts is unsure by about that much, and those from the blank were mostly more negative than the measured ones.", "threshold_shift_of_all_cells_V": {"mean": -0.32, "standard_error": 0.066, "cells": 128, "mean_from_the_stack_with_no_layer": -0.056}, "r2SCAN": {"vacuum_step_hafnia_less_silica_eV": -1.192, "slab_gap_eV": 3.65, "highest_filled_state_shares": {"Si": 0.0, "O": 0.96, "Hf": 0.03, "Dy": 0.01, "Nb": 0.0}, "lowest_empty_state_shares": {"Si": 0.01, "O": 0.34, "Hf": 0.04, "Dy": 0.04, "Nb": 0.58}, "threshold_shift_V": -0.348, "largest_force_left_eV_per_angstrom": 0.116, "dopants": {"Dy": {"effective_coordination_number": 5.16, "oxygen_bond_angstrom": 2.264, "share_of_its_oxygens_on_Si": 0.38, "share_of_its_oxygens_on_Hf": 0.62}, "Nb": {"effective_coordination_number": 5.13, "oxygen_bond_angstrom": 1.937, "share_of_its_oxygens_on_Si": 0.2, "share_of_its_oxygens_on_Hf": 0.6}}, "Si_O_Si_bridges": 42, "oxygens_on_one_Si": 12, "O_O_bonds": 0}, "structure_from_the_learned_potentials": {"cell_angstrom": [10.5, 10.5, 30.0], "elements": "Si O Si O O O O Si Si Si O Si Si O O O O O Si O O O Si Si O O Si O O Si Si O Si O O O O O Si O O Si O O O O O Si Si O O O O Si Si O O O O O O Si Si O O O O Si O Si O O O Hf Hf O Hf Hf O Hf Hf O O O O O O O O O Hf Hf Hf O O O O O O O Hf Hf Hf Hf O O O O Hf O O O Hf O O Hf O O O O O Hf O O O O O Hf O O O O Hf O Hf Hf Hf Hf O O O O O Hf Dy Dy Nb O O O O O Dy O O Dy O O O O O Dy Dy O O Nb", "tags": "1111100100001101100111010101011000010011100001010010110000011100101110112221112112112111112221111212111212121111121222121121221211121111121112211111111111111111111111", "positions_angstrom": [[6.426, 6.744, 9.836], [2.216, 5.435, 13.302], [8.672, 0.336, 14.295], [2.569, 0.057, 19.767], [7.296, 0.242, 10.094], [4.228, 0.771, 6.185], [3.615, 0.023, 8.54], [0.144, 5.207, 9.831], [8.544, 1.323, 6.301], [1.654, 8.799, 6.805], [7.317, 7.693, 6.282], [6.32, 3.353, 6.337], [7.871, 4.407, 11.122], [7.039, 3.165, 10.424], [10.498, 6.438, 8.726], [6.921, 5.745, 11.015], [9.211, 4.574, 10.202], [3.289, 8.769, 6.636], [4.272, 9.977, 7.155], [6.691, 8.266, 10.076], [0.81, 9.758, 11.792], [1.342, 1.009, 16.137], [1.027, 1.058, 6.016], [5.763, 2.836, 9.438], [3.034, 5.487, 8.202], [4.832, 1.676, 10.135], [7.544, 6.204, 6.925], [0.676, 5.807, 11.274], [8.376, 9.32, 8.165], [3.484, 1.299, 11.01], [4.938, 5.479, 16.489], [3.107, 3.1, 7.311], [0.102, 6.146, 7.147], [7.594, 2.522, 5.752], [7.888, 10.376, 5.885], [7.323, 10.077, 14.763], [9.104, 5.886, 6.618], [1.35, 9.315, 8.347], [2.263, 9.288, 12.279], [9.841, 0.32, 10.045], [8.3, 4.287, 12.698], [2.081, 4.222, 7.846], [1.308, 1.248, 7.622], [0.946, 4.78, 6.839], [2.177, 1.953, 5.238], [2.112, 1.123, 10.118], [8.712, 1.345, 7.946], [7.189, 9.399, 11.051], [7.343, 9.203, 6.885], [6.665, 4.953, 6.345], [6.217, 9.603, 12.245], [1.139, 9.95, 5.758], [3.638, 1.282, 15.009], [3.958, 5.456, 9.518], [8.544, 0.18, 9.069], [5.803, 9.532, 7.277], [6.145, 2.661, 7.816], [0.892, 7.412, 6.497], [7.179, 6.339, 8.504], [9.096, 0.598, 12.712], [1.173, 4.061, 9.237], [9.786, 10.167, 11.547], [2.012, 0.276, 8.733], [4.918, 3.121, 5.5], [3.183, 5.375, 10.919], [10.025, 1.533, 5.656], [2.541, 7.758, 11.83], [2.184, 6.178, 11.875], [4.884, 4.171, 9.449], [3.613, 2.255, 6.011], [4.84, 6.773, 9.557], [8.727, 8.943, 11.45], [2.054, 9.717, 22.913], [9.06, 8.045, 24.043], [0.321, 5.609, 22.435], [6.854, 3.096, 16.882], [8.968, 2.74, 21.925], [9.128, 6.108, 16.966], [9.069, 4.619, 22.94], [10.488, 2.472, 15.812], [5.498, 7.292, 20.064], [7.31, 6.8, 24.171], [0.482, 6.302, 15.836], [7.333, 1.291, 21.664], [5.558, 1.653, 23.617], [9.953, 10.001, 14.848], [5.367, 8.387, 18.31], [1.585, 8.605, 16.243], [0.01, 5.902, 20.471], [0.466, 2.942, 17.655], [3.801, 0.318, 23.45], [7.302, 0.317, 23.462], [5.557, 8.054, 24.036], [4.38, 8.9, 20.628], [3.754, 3.768, 21.374], [1.035, 3.352, 14.437], [3.564, 2.588, 17.674], [3.812, 9.24, 24.753], [0.154, 8.881, 20.496], [9.06, 1.649, 23.633], [9.54, 0.141, 20.091], [3.765, 3.984, 19.208], [2.15, 8.777, 20.619], [3.821, 5.612, 22.433], [4.138, 5.915, 20.365], [2.059, 1.653, 23.615], [5.384, 2.764, 19.754], [2.049, 7.146, 22.236], [1.876, 6.814, 17.458], [3.837, 1.338, 21.712], [9.101, 2.318, 19.867], [8.787, 7.705, 15.631], [2.119, 2.676, 21.878], [5.571, 4.626, 22.93], [1.98, 2.733, 19.771], [0.3, 0.315, 23.46], [5.551, 7.146, 22.231], [3.81, 6.798, 24.174], [5.979, 2.065, 14.526], [0.306, 9.235, 24.762], [8.769, 1.831, 14.962], [4.533, 10.097, 18.938], [7.3, 9.238, 24.762], [7.298, 6.372, 20.486], [2.07, 4.623, 22.932], [0.311, 6.794, 24.18], [7.313, 3.799, 21.311], [7.325, 5.61, 22.433], [0.306, 3.635, 21.444], [9.21, 4.444, 15.547], [8.166, 9.253, 19.862], [5.559, 9.718, 22.901], [1.775, 1.276, 18.209], [1.986, 5.052, 18.578], [5.192, 2.069, 16.513], [9.082, 7.449, 19.856], [5.554, 2.689, 21.842], [2.056, 8.049, 24.042], [3.573, 6.342, 16.484], [7.85, 7.231, 18.062], [0.226, 1.058, 21.597], [9.063, 7.142, 22.235], [9.054, 9.713, 22.916], [0.305, 4.124, 19.363], [7.328, 3.462, 18.963], [7.266, 3.744, 14.757], [2.848, 10.083, 15.598], [3.411, 2.351, 12.211], [0.086, 7.41, 13.444], [4.735, 4.154, 15.496], [10.392, 7.092, 18.192], [5.8, 0.575, 17.709], [5.347, 0.179, 13.742], [9.065, 4.715, 18.462], [2.505, 7.874, 18.969], [10.451, 5.2, 13.773], [3.492, 10.296, 11.802], [0.053, 0.33, 18.488], [4.571, 9.327, 15.376], [6.276, 6.232, 15.912], [5.177, 4.992, 18.06], [3.164, 3.44, 13.994], [6.688, 8.395, 16.46], [2.196, 9.409, 13.885], [3.214, 10.365, 17.458], [0.04, 8.207, 15.05]]}, "structure_after_r2SCAN": {"cell_angstrom": [10.5, 10.5, 30.0], "elements": "Si O Si O O O O Si Si Si O Si Si O O O O O Si O O O Si Si O O Si O O Si Si O Si O O O O O Si O O Si O O O O O Si Si O O O O Si Si O O O O O O Si Si O O O O Si O Si O O O Hf Hf O Hf Hf O Hf Hf O O O O O O O O O Hf Hf Hf O O O O O O O Hf Hf Hf Hf O O O O Hf O O O Hf O O Hf O O O O O Hf O O O O O Hf O O O O Hf O Hf Hf Hf Hf O O O O O Hf Dy Dy Nb O O O O O Dy O O Dy O O O O O Dy Dy O O Nb", "tags": "1111100100001101100111010101011000010011100001010010110000011100101110112221112112112111112221111212111212121111121222121121221211121111121112211111111111111111111111", "positions_angstrom": [[6.431, 6.761, 9.836], [2.206, 5.512, 13.286], [8.676, 0.45, 14.294], [2.539, 0.272, 19.772], [7.284, 0.254, 10.071], [4.228, 0.771, 6.185], [3.615, 0.023, 8.54], [0.149, 5.217, 9.832], [8.544, 1.323, 6.301], [1.654, 8.799, 6.805], [7.317, 7.693, 6.282], [6.32, 3.353, 6.337], [7.879, 4.423, 11.12], [7.05, 3.177, 10.427], [10.498, 6.438, 8.726], [6.914, 5.747, 11.006], [9.22, 4.583, 10.201], [3.289, 8.769, 6.636], [4.272, 9.977, 7.155], [6.7, 8.268, 10.142], [0.804, 9.814, 11.79], [1.298, 1.172, 16.132], [1.027, 1.058, 6.016], [5.774, 2.855, 9.437], [3.034, 5.487, 8.202], [4.836, 1.698, 10.118], [7.544, 6.204, 6.925], [0.684, 5.852, 11.255], [8.376, 9.32, 8.165], [3.491, 1.326, 10.991], [4.906, 5.627, 16.453], [3.107, 3.1, 7.311], [0.102, 6.146, 7.147], [7.594, 2.522, 5.752], [7.888, 10.376, 5.885], [7.316, 10.198, 14.752], [9.104, 5.886, 6.618], [1.35, 9.315, 8.347], [2.26, 9.354, 12.271], [9.834, 0.334, 10.043], [8.315, 4.335, 12.696], [2.081, 4.222, 7.846], [1.308, 1.248, 7.622], [0.946, 4.78, 6.839], [2.177, 1.953, 5.238], [2.115, 1.158, 10.098], [8.712, 1.345, 7.946], [7.172, 9.448, 11.076], [7.343, 9.203, 6.885], [6.665, 4.953, 6.345], [6.198, 9.721, 12.252], [1.139, 9.95, 5.758], [3.595, 1.459, 15.013], [3.972, 5.479, 9.508], [8.544, 0.18, 9.069], [5.803, 9.532, 7.277], [6.145, 2.661, 7.816], [0.892, 7.412, 6.497], [7.179, 6.339, 8.504], [9.11, 0.705, 12.709], [1.177, 4.067, 9.243], [9.778, 10.23, 11.564], [2.012, 0.276, 8.733], [4.918, 3.121, 5.5], [3.2, 5.434, 10.914], [10.025, 1.533, 5.656], [2.534, 7.823, 11.824], [2.187, 6.242, 11.855], [4.895, 4.192, 9.453], [3.613, 2.255, 6.011], [4.852, 6.798, 9.523], [8.709, 9.015, 11.504], [2.043, 9.95, 22.914], [9.049, 8.279, 24.044], [0.31, 5.842, 22.436], [6.834, 3.252, 16.881], [8.958, 2.976, 21.934], [9.134, 6.262, 16.954], [9.058, 4.853, 22.941], [10.459, 2.653, 15.82], [5.499, 7.524, 20.084], [7.3, 7.034, 24.172], [0.487, 6.418, 15.833], [7.323, 1.521, 21.668], [5.547, 1.887, 23.618], [9.947, 10.096, 14.84], [5.372, 8.573, 18.305], [1.568, 8.749, 16.22], [0.001, 6.128, 20.467], [0.458, 3.153, 17.652], [3.79, 0.551, 23.451], [7.291, 0.551, 23.463], [5.546, 8.287, 24.038], [4.357, 9.122, 20.631], [3.734, 4.0, 21.381], [1.026, 3.464, 14.422], [3.525, 2.772, 17.68], [3.801, 9.473, 24.754], [0.144, 9.101, 20.494], [9.05, 1.883, 23.634], [9.52, 0.348, 20.112], [3.749, 4.173, 19.211], [2.132, 8.985, 20.621], [3.81, 5.846, 22.434], [4.15, 6.136, 20.357], [2.048, 1.887, 23.616], [5.366, 2.976, 19.773], [2.038, 7.38, 22.237], [1.882, 7.002, 17.461], [3.822, 1.572, 21.72], [9.089, 2.54, 19.872], [8.771, 7.796, 15.571], [2.104, 2.902, 21.881], [5.56, 4.86, 22.931], [1.957, 2.937, 19.778], [0.288, 0.549, 23.461], [5.54, 7.379, 22.232], [3.799, 7.032, 24.175], [5.974, 2.183, 14.551], [0.295, 9.469, 24.763], [8.764, 1.945, 14.963], [4.482, 10.26, 18.905], [7.289, 9.472, 24.763], [7.296, 6.597, 20.481], [2.059, 4.857, 22.933], [0.3, 7.028, 24.181], [7.302, 4.029, 21.313], [7.314, 5.843, 22.434], [0.294, 3.871, 21.452], [9.208, 4.565, 15.545], [8.15, 9.455, 19.873], [5.548, 9.952, 22.902], [1.746, 1.474, 18.212], [1.976, 5.26, 18.591], [5.15, 2.25, 16.512], [9.073, 7.656, 19.831], [5.539, 2.923, 21.848], [2.045, 8.282, 24.043], [3.569, 6.531, 16.458], [7.868, 7.433, 18.029], [0.207, 1.292, 21.604], [9.052, 7.376, 22.236], [9.043, 9.946, 22.917], [0.291, 4.333, 19.368], [7.32, 3.626, 18.966], [7.247, 3.875, 14.763], [2.791, 10.262, 15.594], [3.435, 2.377, 12.197], [0.108, 7.497, 13.421], [4.707, 4.302, 15.461], [10.393, 7.266, 18.164], [5.744, 0.794, 17.748], [5.33, 0.3, 13.766], [9.036, 4.923, 18.486], [2.501, 8.112, 18.948], [10.442, 5.294, 13.747], [3.492, 10.327, 11.762], [0.005, 0.554, 18.498], [4.538, 9.52, 15.406], [6.262, 6.359, 15.897], [5.132, 5.128, 18.015], [3.145, 3.529, 13.952], [6.679, 8.5, 16.432], [2.204, 9.532, 13.872], [3.151, 10.537, 17.447], [0.039, 8.301, 15.022]]}, "notes_on_the_results": {"known_limit": "Where our DFT code holds a lanthanide's 4f shell in the core, it uses pslibrary's PAW files with an added f projector. That projector was set by agreement with VASP, so a repeat in VASP isn't wholly independent. "}, "run_times": ["melt and quench of 2 cells with the learned potential PET-MAD, 64 runs (166 atoms): 2,020 to 5,031 s each on 4 vCPUs (AMD EPYC, Intel Xeon).", "r²SCAN relaxation in our DFT code, 128 runs (166 atoms): 117 to 952 s each on 16 vCPUs (AMD EPYC, Intel Xeon).", "HSE06 single point in our DFT code, 4 runs (166 atoms): 514 to 1,185 s each on 16 vCPUs (AMD EPYC, Intel Xeon)."]}